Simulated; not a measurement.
{"material": "GaN with Sc on 41.7% of the cation sites, with the dopants in quasi-random arrangement 4, stress-free", "wanted": "its permittivity, stiffness and piezoelectric constants", "series": ["GaN with 20 Sc on cation sites, in a cell of 48 formula units, stress-free: the dopants' arrangement changes", "GaN with n Sc on cation sites, in a cell of 48 formula units, with the dopants in quasi-random arrangement 4, stress-free: the number n changes"], "method": "Plane-wave PAW DFT in our DFT code, at 0 K, in a neutral periodic cell of 48 formula units, Ga28Sc20N48, with a smooth cutoff centred at 570 eV (510 in HSE06). Structures were searched with the learned potential PET-MAD, and relaxed on the forces of r²SCAN+rVV10. The cations are in one fixed quasi-random arrangement. The cell's a and c are relaxed, and it keeps its hexagonal shape. Values in r²SCAN, PBEsol, LDA and HSE06 are each relaxed again in that functional, on its own lattice. Gaps are between the last filled and the first empty level on four k-points that include Γ, after a search for lower electronic states. Optical permittivities and Born charges are by perturbation theory, on k-points that our DFT code refines. The ions' harmonic response, the stiffness and the Berry phases are by finite differences on a shifted 2×2×2 k-mesh, and in HSE06 on those four points.", "definitions": "Permittivities are relative and at fixed strain, stiffnesses are at fixed field, and piezoelectric constants are the proper ones. All are those of one domain, with no part from moving walls, hopping defects or a change of phase. Axis 3 is c, from a cation to the anion that it bonds along c, and the tensors are averaged about it. d33f = e33/C33 and e31f = e31 − e33·C13/C33 are a clamped film's, kt² = e33²/(e33² + ε₀·ε33·C33), and the sound speed is the longitudinal one at open circuit. The effective polar frequency is that at which one vibration with all the Born charges' strength would give the ions' part of the permittivity. The shifts are means along axis 3, for a field or a strain along it, and linearity is tested only there. Coordinations are Hoppe's effective ones.", "known_errors": ["Mean errors of r²SCAN+rVV10 against measurements at room temperature, with marks that were set beforehand: undoped wurtzites' stiffness, 5% on 15 values (mark 10%); undoped wurtzites' piezoelectric constants, 17% on 6 values (mark 20%); undoped wurtzites' static permittivity, 8% on 5 values (mark 15%); d33 in wurtzite alloys other than AlScN, 57% on 4 values (mark 30%), which misses; their gain in d33, 37% on 6 changes with doping (mark 50%); wurtzites' optical permittivity, 12% on 11 values (mark 10%) and 37% on 5 changes with doping (mark 50%), which misses.", "For GaN alone, the sizes were off by these amounts: static permittivity +0 to +1% (2 values); stiffness −2 to +5% (5 values); optical permittivity +1% (1 value).", "Most alloys' measured values are films' or resonators', and laboratories differ by up to about half, so that error may not all be the method's. Strained films, GaN's piezoelectric constants and hosts other than AlN, GaN and ZnO weren't checked against measurements.", "Against denser k-meshes, in three alloys, the semilocal permittivities, stiffnesses and e33 moved by 0.2% at most, and the shears' e by under 2%.", "In 8 polar cells VASP, along our DFT code's patterns of shifts, differed on average by 12.6% in the ions' part of ε33, 1.2% in e33 and 0.3% in C33.", "In 12 nitride alloys, the standard deviation between two or three quasi-random arrangements was 0 to 8% in e33, 1 to 12% in d33f and 0 to 5% in ε33."], "phases": {"wurtzite": {"static_permittivity_33": {"r²SCAN+rVV10": 14.43, "r²SCAN": 14.35, "PBEsol": 15.22, "LDA": 14.98, "HSE06": 13.8}, "static_permittivity_11": {"r²SCAN+rVV10": 10.84, "r²SCAN": 10.91, "PBEsol": 11.46, "LDA": 11.18, "HSE06": 10.45}, "optical_permittivity_33": {"r²SCAN+rVV10": 6.05, "r²SCAN": 6.02, "PBEsol": 6.6, "LDA": 6.53, "HSE06": 5.6}, "optical_permittivity_11": {"r²SCAN+rVV10": 5.81, "r²SCAN": 5.79, "PBEsol": 6.3, "LDA": 6.24, "HSE06": 5.4}, "e33_C_per_m2": {"r²SCAN+rVV10": 2.27, "r²SCAN": 2.11, "PBEsol": 2.24, "LDA": 2.43, "HSE06": 2.1}, "e31_C_per_m2": {"r²SCAN+rVV10": -0.59, "r²SCAN": -0.55, "PBEsol": -0.58, "LDA": -0.63, "HSE06": -0.55}, "e15_C_per_m2": {"r²SCAN+rVV10": -0.22, "r²SCAN": -0.2, "PBEsol": -0.21, "LDA": -0.24, "HSE06": -0.2}, "d33_pm_per_V": {"r²SCAN+rVV10": 24.3, "r²SCAN": 20.8, "PBEsol": 25.7, "LDA": 29.2, "HSE06": 20.1}, "d31_pm_per_V": {"r²SCAN+rVV10": -8.7, "r²SCAN": -7.5, "PBEsol": -9.2, "LDA": -10.4, "HSE06": -7.2}, "d15_pm_per_V": {"r²SCAN+rVV10": -2.7, "r²SCAN": -2.4, "PBEsol": -2.8, "LDA": -3.0, "HSE06": -2.4}, "d33f_pm_per_V": {"r²SCAN+rVV10": 12.27, "r²SCAN": 11.05, "PBEsol": 12.74, "LDA": 13.63, "HSE06": 10.8}, "e31f_C_per_m2": {"r²SCAN+rVV10": -2.16, "r²SCAN": -1.92, "PBEsol": -2.15, "LDA": -2.44, "HSE06": -1.9}, "thickness_coupling_kt2_percent": {"r²SCAN+rVV10": 17.9, "r²SCAN": 15.5, "PBEsol": 17.5, "LDA": 20.0, "HSE06": 15.7}, "C33_GPa": {"r²SCAN+rVV10": 185, "r²SCAN": 191, "PBEsol": 176, "LDA": 179, "HSE06": 195}, "C11_GPa": {"r²SCAN+rVV10": 275, "r²SCAN": 273, "PBEsol": 262, "LDA": 278, "HSE06": 280}, "C12_GPa": {"r²SCAN+rVV10": 149, "r²SCAN": 143, "PBEsol": 143, "LDA": 155, "HSE06": 144}, "C13_GPa": {"r²SCAN+rVV10": 128, "r²SCAN": 124, "PBEsol": 123, "LDA": 133, "HSE06": 125}, "C44_GPa": {"r²SCAN+rVV10": 81, "r²SCAN": 80, "PBEsol": 75, "LDA": 79, "HSE06": 84}, "sound_speed_along_c_km_per_s": {"r²SCAN+rVV10": 6.79, "r²SCAN": 6.81, "PBEsol": 6.59, "LDA": 6.65, "HSE06": 6.89}, "gap_eV": {"r²SCAN+rVV10": 3.08, "r²SCAN": 3.1, "PBEsol": 2.64, "LDA": 2.82, "HSE06": 3.87}, "lattice_constants_A": {"r²SCAN+rVV10": [3.34, 5.148], "r²SCAN": [3.343, 5.173], "PBEsol": [3.338, 5.146], "LDA": [3.311, 5.087], "HSE06": [3.341, 5.172]}, "what_explains_them_in_r²SCAN+rVV10": {"c_over_a": 1.541, "mean_u": 0.3927, "least_and_most_buckling_of_a_column_A": [0.44, 0.63], "volume_per_cation_site_A3": 24.86, "density_g_per_cm3": 4.903, "by_element": {"Ga": {"coordination": 4.0, "bond_A": 1.962, "bader_charge_e": 1.64, "born_charge_11_33_e": [2.72, 2.83], "shift_against_N_pm_per_MV_per_cm": 0.3, "shift_against_N_pm_per_percent_of_strain": 0.88}, "Sc": {"coordination": 4.0, "bond_A": 2.083, "bader_charge_e": 1.89, "born_charge_11_33_e": [3.06, 3.33], "shift_against_N_pm_per_MV_per_cm": 0.47, "shift_against_N_pm_per_percent_of_strain": 2.47}, "N": {"coordination": 3.9, "bond_A": 2.003, "bader_charge_e": -1.74, "born_charge_11_33_e": [-2.86, -3.04]}}, "largest_shear_stress_that_the_held_shape_leaves_GPa": 0.3, "effective_polar_frequency_11_33_per_cm": [539, 443], "ions'_part_of_the_permittivity_33": {"linear": 8.38, "between fields of ±1 MV/cm": 8.39}, "with_the_ions_clamped": {"e33_C_per_m2": -0.83, "C33_GPa": 335}, "ions'_part_of_e33_C_per_m2": {"linear": 3.11, "between strains of ±0.5%": 3.11}}}}, "changes": {"from": "GaN with Sc on 41.7% of the cation sites, stress-free", "the wurtzite phase's static permittivity along c": {"r²SCAN+rVV10": 0.65, "r²SCAN": 0.57, "PBEsol": 0.66, "LDA": 0.73, "HSE06": 0.53, "methods_agree_on_the_sign": "yes"}, "the wurtzite phase's e33, in C/m²": {"r²SCAN+rVV10": 0.28, "r²SCAN": 0.25, "PBEsol": 0.28, "LDA": 0.32, "HSE06": 0.23, "methods_agree_on_the_sign": "yes"}, "the wurtzite phase's d33 with its plane clamped, in pm/V": {"r²SCAN+rVV10": 2.34, "r²SCAN": 1.98, "PBEsol": 2.47, "LDA": 2.88, "HSE06": 1.85, "methods_agree_on_the_sign": "yes"}, "the wurtzite phase's thickness coupling kt², in %": {"r²SCAN+rVV10": 4.0, "r²SCAN": 3.4, "PBEsol": 4.0, "LDA": 4.8, "HSE06": 3.3, "methods_agree_on_the_sign": "yes"}, "the wurtzite phase's C33, in GPa": {"r²SCAN+rVV10": -16, "r²SCAN": -14, "PBEsol": -15, "LDA": -17, "HSE06": -14, "methods_agree_on_the_sign": "yes"}}, "r²SCAN+rVV10_structure_of_the_wurtzite_phase": {"cell_A": [[10.02, 0.0, 0.0], [0.0, 11.57, 0.0], [0.0, 0.0, 10.296]], "fractional_positions": {"Ga": "0.9997 0.9977 0.9997; 0.9990 0.1672 0.2557; 0.1668 0.4210 0.2588; 0.9968 0.0011 0.5042; 0.0039 0.1621 0.7495; 0.0017 0.5052 0.0058; 0.1619 0.7527 0.0070; 0.0009 0.6677 0.2498; 0.1655 0.9265 0.2523; 0.9985 0.6710 0.7534; 0.1552 0.9147 0.7506; 0.3340 0.1615 0.2563; 0.3334 0.9966 0.5088; 0.4983 0.2446 0.5095; 0.3256 0.1583 0.7488; 0.4991 0.7513 0.0007; 0.3302 0.6667 0.2555; 0.3347 0.5020 0.5073; 0.5040 0.7501 0.5038; 0.5065 0.9119 0.7561; 0.6708 0.9944 0.0039; 0.8399 0.4128 0.2513; 0.8354 0.2498 0.5080; 0.8415 0.4253 0.7536; 0.8389 0.7512 0.9986; 0.8341 0.7544 0.5063; 0.6733 0.6738 0.7548; 0.8350 0.9140 0.7562", "Sc": "0.1629 0.2484 0.0107; 0.1687 0.2425 0.4836; 0.1585 0.4121 0.7435; 0.9982 0.5044 0.4927; 0.1632 0.7582 0.4860; 0.3259 0.9942 0.9859; 0.4965 0.2449 0.9914; 0.4923 0.4143 0.2559; 0.4998 0.4167 0.7402; 0.3267 0.5082 0.9958; 0.4898 0.9139 0.2433; 0.3294 0.6782 0.7425; 0.8395 0.2486 0.9888; 0.6699 0.1703 0.2524; 0.6649 0.9916 0.4968; 0.6705 0.1601 0.7413; 0.6717 0.5032 0.9942; 0.6702 0.6672 0.2445; 0.8450 0.9147 0.2440; 0.6719 0.5029 0.5001", "N": "0.0109 0.0098 0.1884; 0.1681 0.2523 0.2209; 0.9850 0.1599 0.4442; 0.1760 0.4216 0.4514; 0.9944 0.9997 0.6941; 0.1657 0.2357 0.6875; 0.0046 0.1544 0.9378; 0.1558 0.4187 0.9457; 0.0028 0.5014 0.2005; 0.1661 0.7552 0.2034; 0.9886 0.6746 0.4371; 0.1650 0.9345 0.4423; 0.9942 0.5117 0.6926; 0.1511 0.7578 0.6864; 0.0023 0.6676 0.9457; 0.1495 0.9082 0.9396; 0.3213 0.0055 0.1875; 0.4901 0.2445 0.1949; 0.3485 0.1553 0.4463; 0.4952 0.4112 0.4649; 0.3318 0.9903 0.7034; 0.4890 0.2391 0.7014; 0.3245 0.1644 0.9371; 0.4981 0.4190 0.9442; 0.3217 0.5061 0.1993; 0.4893 0.7412 0.1893; 0.3433 0.6632 0.4496; 0.4859 0.9092 0.4453; 0.3279 0.5047 0.6993; 0.5126 0.7528 0.6940; 0.3289 0.6833 0.9438; 0.5103 0.9130 0.9485; 0.6681 0.9976 0.1994; 0.8463 0.2534 0.1910; 0.6676 0.1708 0.4616; 0.8349 0.4058 0.4409; 0.6696 0.9864 0.6975; 0.8459 0.2589 0.7011; 0.6692 0.1544 0.9458; 0.8466 0.4239 0.9423; 0.6731 0.4911 0.2025; 0.8456 0.7444 0.1850; 0.6700 0.6782 0.4463; 0.8432 0.9130 0.4452; 0.6776 0.5081 0.7047; 0.8364 0.7527 0.6980; 0.6689 0.6791 0.9469; 0.8356 0.9153 0.9491"}}, "run_times": ["one phase's search with PET-MAD, and its r²SCAN+rVV10 relaxations in our DFT code, 2 runs (96 atoms): 151 to 158 s each on 8 vCPUs (AMD EPYC).", "r²SCAN+rVV10 relaxations and responses to fields and strains, for 1 phase, in our DFT code (96 atoms): 141 s on one H200.", "the phases relaxed again in r²SCAN, in our DFT code, with steps from PET-MAD (96 atoms): 75 s on 8 vCPUs (AMD EPYC).", "r²SCAN relaxations and responses to fields and strains, for 1 phase, in our DFT code (96 atoms): 91 s on one H200.", "the phases relaxed again in PBEsol, in our DFT code, with steps from PET-MAD (96 atoms): 32 s on 8 vCPUs (AMD EPYC).", "PBEsol relaxations and responses to fields and strains, for 1 phase, in our DFT code (96 atoms): 82 s on one H200.", "the phases relaxed again in LDA, in our DFT code, with steps from PET-MAD (96 atoms): 38 s on 8 vCPUs (AMD EPYC).", "LDA relaxations and responses to fields and strains, for 1 phase, in our DFT code (96 atoms): 58 s on one H200.", "HSE06 relaxations and responses to fields and strains, for 1 phase, in our DFT code (96 atoms): 198 s on one H200."]}